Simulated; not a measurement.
{"formula": "CaTa2O6", "space_group": "Pnma", "property": "relaxed structure and ground state", "method": {"name": "r²SCAN0", "program": "dft", "in_general": "The crystal is relaxed with density functional theory in a plane-wave PAW code, using r²SCAN0, a hybrid of r²SCAN with a quarter of exact exchange, with spin. DFT starts from a learned potential's guess (PET-MAD or PET-OMat) where that lies near the starting structure, and from the starting structure too where the guess goes far. A few collinear magnetic orders are tried wherever a moment survives, and the relaxation keeps the starting symmetry unless such an order lowers it. All this is at 0 K, for perfectly ordered crystals, without zero-point energy, spin–orbit coupling, a Hubbard U or long-range dispersion forces. Here r²SCAN relaxes each crystal first and searches its magnetic orders. r²SCAN0 then relaxes it again on a coarser k-mesh, and its energy is corrected to the usual mesh by the change that r²SCAN shows between the two. In HSE06, where we tested it, that leaves an error of about 2 meV per atom in an insulator, and up to 20 in a metal. Where both functionals give a crystal no moments and a gap of over 0.15 eV, and r²SCAN shows that the coarser mesh displaces its structure, that is corrected in the same way."}, "structure": {"cell": {"a": 11.039, "b": 7.471, "c": 5.348}, "sites": [["Ca", "4c", 0.0413, 0.25, 0.0413], ["Ta", "8d", 0.1411, 0.5053, 0.5383], ["O", "4c", 0.1445, 0.25, 0.4477], ["O", "4c", 0.3777, 0.25, 0.1607], ["O", "8d", 0.0236, 0.5399, 0.2721], ["O", "8d", 0.2127, 0.0603, 0.8688]], "relaxed_in": "r²SCAN0", "starting_structure": "a measured one from the Crystallography Open Database", "before_relaxation": {"space_group": "Pnma", "cell": {"a": 11.068, "b": 7.505, "c": 5.378}, "sites": [["Ca", "4c", 0.042, 0.25, 0.04], ["Ta", "8d", 0.1412, 0.5056, 0.5376], ["O", "4c", 0.146, 0.25, 0.467], ["O", "4c", 0.378, 0.25, 0.162], ["O", "8d", 0.024, 0.535, 0.275], ["O", "8d", 0.213, 0.049, 0.883]]}}, "values": {"volume_Å3_per_atom": 12.25, "density_g_per_cm3": 7.5, "formation_energy_eV_per_atom": -3.326, "band_gap_eV": 6.27, "least_direct_gap_eV": 6.27, "magnetic_order": "none"}, "measured": ["Measured at an unlisted temperature: a = 11.068 Å, b = 7.505 Å and c = 5.378 Å (Acta Chemica Scandinavica, 1963; COD 9012587). The relaxed volume is 1.3% smaller. In the measured cell, the relaxed fractional coordinates put every atom within 0.12 Å of its measured place."], "notes_on_the_results": {"notes": ["Relaxed CaTa₂O₆: space group Pnma, 36 atoms in the primitive cell, 12.25 Å³ per atom, 7.50 g/cm³", "Neighbours: Ca has 8 O at 2.41 to 2.54 Å. Ta has 6 O at 1.90 to 2.11 Å [TaO₆ octahedron, uneven bonds, angles 78 to 101°]. O1 has 2 Ta at 1.97 Å (151° apart) and 1 Ca at 2.45 Å. O2 has 2 Ta at 1.95 Å (139° apart) and 1 Ca at 2.41 Å. O3 has 2 Ta at 1.94 and 2.11 Å (102° apart) and 2 Ca at 2.41 and 2.50 Å. O4 has 2 Ta at 1.90 and 2.00 Å (135° apart) and 1 Ca at 2.54 Å. The shortest Ta–Ta distance is 3.14 Å, Ca–Ta 3.45 Å and Ca–Ca 3.87 Å.", "Formation energy: −3.326 eV per atom, from fcc Ca (space group Fm-3m), bcc Ta (space group Im-3m) and O₂ molecules.", "Magnetism: no moments.", "r²SCAN had relaxed the crystal to 12.40 Å³ per atom.", "Band gap (r²SCAN0): 6.27 eV, direct, at Γ. On this structure r²SCAN's gap is 4.12 eV, and direct."]}, "run_times": {"this_calculation": ["The learned potential PET-MAD, first guess at the structure, which DFT may not use (36 atoms): 13 s on 4 vCPUs (AMD EPYC).", "r²SCAN single point, 3 runs (36 atoms): from 7 s (8 k-points) to 78 s (24 k-points, spin-polarised) on 4 vCPUs, summing to 1.9 min.", "r²SCAN single point (36 atoms, 96 k-points): 9 s on 16 vCPUs (AMD EPYC).", "r²SCAN relaxation (36 atoms, 24 k-points, 5 steps): 1.9 min on 4 vCPUs (Intel Xeon Platinum 8488C).", "r²SCAN0 relaxation (36 atoms, 8 k-points, 8 steps): 7.7 min on 16 vCPUs (Intel Xeon).", "r²SCAN single point with band energies, 2 runs (36 atoms, 24 k-points): 12 s (bands at 11 k-points) and 35 s (bands at 57 k-points) on 16 vCPUs (Intel Xeon).", "r²SCAN0 single point with band energies (36 atoms, 18 k-points, bands at 1 k-point): 2.1 min on 16 vCPUs (Intel Xeon).", "Together these used 3.1 vCPU-hours."]}}